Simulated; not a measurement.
{"formula": "Cd2SiAs4", "space_group": "Pnma", "property": "band gap under pressure", "method": {"name": "r²SCAN, from cells of slightly less and more volume with the shape and atoms relaxed, at 0 K", "program": "dft", "known_error": "In our tests of r²SCAN on nine mostly stiff crystals without moments, the gap's dE/d ln V was on average 1.0 eV from the measured one and its dE/dP 7 meV per GPa, though a soft crystal's error per GPa can be many times that."}, "values": {"gap_slope_with_pressure_meV_per_GPa": 23.7, "gap_slope_with_log_volume_eV": -1.21, "least_direct_gap_slope_with_log_volume_eV": -4.73, "hydrostatic_bulk_modulus_GPa": 51.3}, "structure": {"cell": {"a": 7.279, "b": 7.362, "c": 12.652}, "sites": [["Cd", "8d", 0.0986, 0.0158, 0.13], ["Si", "4c", 0.4187, 0.25, 0.9195], ["As", "4c", 0.1049, 0.25, 0.9625], ["As", "4c", 0.1099, 0.25, 0.4264], ["As", "8d", 0.0389, -0.005, 0.673]], "relaxed_in": "r²SCAN", "starting_structure": "a guess, made by putting other elements into another crystal's structure, and relaxing or resizing it with learned potentials"}, "ground_state": {"method": "r²SCAN", "program": "dft", "energy_above_hull_meV_per_atom": 6, "band_gap_eV": 0.51, "magnetic_order": "none"}, "notes_on_the_results": {"notes": ["With 2% less and more volume (steps of 0.02 in ln V), and the shape and atoms relaxed, the pressure changes by +1.07 and −0.98 GPa, which is a bulk modulus of 51.3 GPa. Each 1% of volume changes a by 0.48%, b by 0.32% and c by 0.20%.", "The r²SCAN gap changes by +23 meV when squeezed and by −25 meV when stretched, so dE/d ln V is −1.21 eV and dE/dP is 23.7 meV per GPa.", "The least direct gap changes by +94 meV when squeezed and by −95 meV when stretched, so its dE/d ln V is −4.73 eV and its dE/dP is 92.1 meV per GPa.", "The remaining notes are on the crystal's structure and ground state.", "At its size, the gap in r²SCAN is typically 20 to 40% too narrow, by our tests, and can be under half the real one."]}, "run_times": {"this_property": ["r²SCAN relaxation in a fixed cell, 6 runs (28 atoms, 75 k-points): from 21 s (1 step) to 54 s (5 steps) on 16 vCPUs (AMD EPYC), summing to 4.0 min.", "r²SCAN single point with band energies, 3 runs (28 atoms, 36 k-points, bands at 36 k-points): 28 to 42 s each on 16 vCPUs, summing to 1.7 min.", "Together these used 91 vCPU-minutes."]}}